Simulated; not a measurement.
{"formula": "La2Pd4GeAs3", "space_group": "P-4m2", "property": "Bader charges", "method": {"name": "r²SCAN, with Bader's analysis of the density", "program": "our DFT code", "known_error": "In our tests on over 100 crystals, our DFT code's and VASP's mean charges of an element differed by 0.01 e in the median, and by about 0.3 e at most, in perchlorates, where our DFT code's match a calculation with all the electrons."}, "notes": ["Sites are numbered by element in the order of the structure's list, and are given only where an element's atoms differ by 0.05 e or more.", "A Bader charge is not an oxidation state: in a salt it's usually smaller, and in an alloy it also counts how the atoms share the space.", "Our own script averages the atoms' charges, and gives any maximum of the density on a bond between two like atoms of a non-metal or metalloid to those atoms.", "Electrons between the atoms, as in an electride, count as an atom's unless the density has a maximum there."], "structure": {"cell": {"a": 4.392, "c": 10.156}, "sites": [["La", "2g", 0, 0.5, 0.2482], ["Pd", "1a", 0, 0, 0], ["Pd", "1b", 0.5, 0.5, 0], ["Pd", "2g", 0, 0.5, 0.6227], ["Ge", "1c", 0.5, 0.5, 0.5], ["As", "1d", 0, 0, 0.5], ["As", "2g", 0, 0.5, 0.8664]], "relaxed_in": "r²SCAN", "starting_structure": "a calculated one from the Alexandria database"}, "values": {"mean_charges_e": {"La": 1.64, "Pd": -0.49, "Ge": 0.02, "As": -0.44}, "charges_of_unlike_sites_e": {"Pd1": -0.37, "Pd2": -0.36, "Pd3": -0.62, "As1": -0.34, "As2": -0.49}, "mean_basin_volumes_Å3": {"La": 21.7, "Pd": 19.0, "Ge": 17.4, "As": 19.7}}, "ground_state": {"method": "r²SCAN", "program": "our DFT code", "energy_above_hull_meV_per_atom": 39, "magnetic_order": "none"}, "run_times": {"this_property": ["Our DFT code, r²SCAN single point with Bader charges (10 atoms, 432 k-points): 47 s on 4 vCPUs (AMD EPYC)."]}}